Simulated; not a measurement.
{"formula": "NiSb3(PO4)6", "space_group": "R3", "property": "band gap and magnetic moments under pressure", "method": {"name": "r²SCAN+U (U = 2.4 eV on Ni), from cells of slightly less and more volume with the shape and atoms relaxed, at 0 K", "program": "dft", "known_error": "In our tests of r²SCAN on nine mostly stiff crystals without moments, the gap's dE/d ln V was on average 1.0 eV from the measured one and its dE/dP 7 meV per GPa, though a soft crystal's error per GPa can be many times that, and those tests say nothing of a magnet's slopes."}, "notes": ["The slopes leave out spin–orbit coupling, which can change them.", "The remaining notes are on the crystal's structure and ground state.", "In our tests on oxides, the gap in r²SCAN with a U missed measured ones by 0.5 eV on average, and was about as often too wide as too narrow.", "r²SCAN+U can choose the wrong magnetic order, or give one to a crystal that really has none."], "caution": "Some of these results are doubtful; see the notes after them.", "values": {"gap_slope_with_pressure_meV_per_GPa": null, "gap_slope_with_log_volume_eV": null, "least_direct_gap_slope_with_log_volume_eV": null, "log_moment_slope_with_log_volume": 0.02, "hydrostatic_bulk_modulus_GPa": 72.5}, "structure": {"cell": {"a": 8.273, "c": 22.215}, "sites": [["Ni", "3a", 0, 0, 0.0037], ["Sb", "3a", 0, 0, 0.2138], ["Sb", "3a", 0, 0, 0.499], ["Sb", "3a", 0, 0, 0.708], ["P", "9b", 0.004, 0.2848, 0.104], ["P", "9b", 0.0025, 0.7127, 0.6079], ["O", "9b", 0.0835, 0.2213, 0.7583], ["O", "9b", 0, 0.8028, 0.5472], ["O", "9b", 0.0855, 0.2201, 0.0561], ["O", "9b", -0.0302, 0.8011, 0.268], ["O", "9b", 0.1429, 0.4613, 0.8325], ["O", "9b", 0.1976, 0.7532, 0.3236], ["O", "9b", 0.1968, 0.7566, 0.6222], ["O", "9b", 0.1306, 0.4974, 0.113]], "relaxed_in": "r²SCAN+U (U = 2.4 eV on Ni)", "starting_structure": "a calculated one from the Materials Project"}, "ground_state": {"method": "r²SCAN+U", "program": "dft", "energy_above_hull_meV_per_atom": 13, "band_gap_eV": 1.05, "band_gap_with_spin_orbit_eV": 1.04, "magnetic_order": "ferromagnetic", "kind_of_order_is_decided_in_this_method": false}, "notes_on_the_results": {"notes": ["With 2% less and more volume (steps of 0.02 in ln V), and the shape and atoms relaxed, in the same magnetic order, the pressure changes by +1.49 and −1.41 GPa, which is a bulk modulus of 72.5 GPa. Each 1% of volume changes a by 0.36% and c by 0.29%.", "The r²SCAN+U gap changes by +50 meV when squeezed and by −81 meV when stretched. Those make no single slope. The squeezed side alone gives a dE/d ln V of −2.50 eV and the stretched side −4.06, and neither counts as a result.", "The least direct gap changes by +74 meV when squeezed and by −84 meV when stretched. Those make no single slope. The squeezed side alone gives a dE/d ln V of −3.71 eV and the stretched side −4.22, and neither counts as a result.", "The integral of the spin density's size, which is 0.09 μB per atom, changes by −0.03% when squeezed and by +0.03% when stretched, so d ln m/d ln V is 0.02. The net moment doesn't change.", "The remaining notes are on the crystal's structure and ground state.", "The crystal's relaxation moved far from the starting structure.", "The magnetic order is undecided, since the lowest states are too close to rank with confidence. The spins lie 8.3 Å or more apart and hardly couple, so they would be paramagnetic at all but the lowest temperatures."]}, "run_times": {"this_property": ["r²SCAN+U relaxation in a fixed cell, 5 runs (34 atoms, 98 k-points, spin-polarised): from 44 s (2 steps) to 1.8 min (6 steps) on 16 vCPUs (AMD EPYC), summing to 6.5 min.", "r²SCAN+U single point with band energies, 3 runs (34 atoms, 98 k-points, spin-polarised): from 43 s (bands at 16 k-points) to 46 s (bands at 32 k-points) on 16 vCPUs (AMD EPYC), summing to 2.2 min.", "Together these used 2.3 vCPU-hours."]}}